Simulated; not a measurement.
{"formula": "Rb3K2TlF6", "space_group": "C2/m", "property": "electric field gradients and quadrupole couplings", "method": {"name": "r²SCAN", "program": "dft", "known_error": "In our tests on 74 crystals, 83 quadrupole couplings of various elements lay typically 10% from the measured ones, and within 25% four times in five, though small ones can be far off."}, "notes": ["The gradients are for atoms at rest. Vzz is the tensor's principal value of largest size. A coupling is the size of eQVzz/h, for the isotope's tabulated quadrupole moment Q (Stone, IAEA, INDC(NDS)-0833, 2021). A site's number counts its element's sites in the structure's order.", "Spin–orbit coupling is left out, which can move the gradients at and beside Tl. In our tests it moved some heavy elements' by next to nothing, and Bi's in Bi₂Se₃ by over half.", "We haven't compared a gradient at Tl with measurement, so the known error doesn't cover it.", "The remaining notes are on the crystal's structure and ground state.", "Without spin–orbit coupling, the gap in r²SCAN of a halide of Tl or Pb is typically about 10% too narrow.", "With spin–orbit coupling a gap in r²SCAN is usually too narrow, so it needn't be nearer the real one than the gap without."], "caution": "Some of these results are doubtful; see the notes after them.", "values": {"sites": {"Rb1": {"Vzz_1e21_V_per_m2": -2.11, "asymmetry": 0.83, "isotope": "87Rb", "quadrupole_coupling_size_MHz": 6.81, "highest_NQR_line_MHz": 3.77}, "Rb2": {"Vzz_1e21_V_per_m2": -1.81, "asymmetry": 0.42, "isotope": "87Rb", "quadrupole_coupling_size_MHz": 5.85, "highest_NQR_line_MHz": 3.01}, "K": {"Vzz_1e21_V_per_m2": 0.67, "asymmetry": 0.02, "Vzz_axis": "at 64° to its shortest bond (to F)", "isotope": "39K", "quadrupole_coupling_size_MHz": 0.977, "highest_NQR_line_MHz": 0.488}, "Tl": {"Vzz_1e21_V_per_m2": 2.55, "asymmetry": 0.54}, "F1": {"Vzz_1e21_V_per_m2": 0.8, "asymmetry": 0.06}, "F2": {"Vzz_1e21_V_per_m2": -0.076, "asymmetry": 0.0}, "F3": {"Vzz_1e21_V_per_m2": -0.67, "asymmetry": 0.02}}}, "structure": {"cell": {"a": 17.004, "b": 3.9, "c": 7.824, "beta": 103.3}, "sites": [["Rb", "2a", 0, 0, 0], ["Rb", "4i", 0.3344, 0, 0.6675], ["K", "4i", 0.3323, 0, 0.1647], ["Tl", "2c", 0, 0, 0.5], ["F", "4i", 0.1672, 0, 0.5942], ["F", "4i", 0.17, 0, 0.0758], ["F", "4i", 0.4953, 0, 0.2473]], "relaxed_in": "r²SCAN", "starting_structure": "a calculated one from the Alexandria database"}, "ground_state": {"method": "r²SCAN", "program": "dft", "energy_above_hull_meV_per_atom": 13, "magnetic_order": "none"}, "notes_on_the_results": {"notes": ["Where the asymmetry is near 1, Vzz's sign and axis say little."]}, "run_times": {"this_property": ["r²SCAN single point with electric field gradients (12 atoms, 160 k-points): 9 s on 4 vCPUs (AMD EPYC)."]}}